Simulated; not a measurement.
{"formula": "Cu5Au2Al2", "space_group": "C2/m", "property": "Bader charges", "method": {"name": "r²SCAN, with Bader's analysis of the density", "program": "our DFT code", "known_error": "In our tests on over 100 crystals, our DFT code's and VASP's mean charges of an element differed by 0.01 e in the median, and by about 0.3 e at most, in perchlorates, where our DFT code's match a calculation with all the electrons."}, "notes": ["Sites are numbered by element in the order of the structure's list, and are given only where an element's atoms differ by 0.05 e or more.", "A Bader charge is not an oxidation state: in a salt it's usually smaller, and in an alloy it also counts how the atoms share the space.", "Our own script averages the atoms' charges, and gives any maximum of the density on a bond between two like atoms of a non-metal or metalloid to those atoms.", "Electrons between the atoms, as in an electride, count as an atom's unless the density has a maximum there.", "The values leave out spin–orbit coupling."], "values": {"mean_charges_e": {"Cu": -0.25, "Au": -1.04, "Al": 1.66}, "charges_of_unlike_sites_e": {"Cu1": -0.2, "Cu2": -0.25, "Cu3": -0.27}, "mean_basin_volumes_Å3": {"Cu": 13.2, "Au": 21.3, "Al": 7.7}}, "structure": {"cell": {"a": 8.643, "b": 4.128, "c": 7.211, "beta": 105.19}, "sites": [["Cu", "2a", 0, 0, 0], ["Cu", "4i", 0.2348, 0, 0.3973], ["Cu", "4i", 0.3058, 0, 0.071], ["Au", "4i", 0.0942, 0, 0.69], ["Al", "4i", 0.4083, 0, 0.7638]], "relaxed_in": "r²SCAN", "starting_structure": "a calculated one from the Alexandria database"}, "ground_state": {"method": "r²SCAN", "program": "our DFT code", "energy_above_hull_meV_per_atom": 76, "magnetic_order": "none"}, "run_times": {"this_property": ["Our DFT code, r²SCAN single point with Bader charges (9 atoms, 720 k-points): 32 s on 16 vCPUs (Intel Xeon)."]}}